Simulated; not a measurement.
{"formula": "Nb2PdSe4S2", "space_group": "C2/m", "property": "band gap", "method": {"name": "HSE06, without phonons or spin–orbit coupling", "program": "dft", "known_error": "In our tests HSE06 closed several narrow gaps, of up to 0.3 eV, and an optical one of 0.75 eV. A zero can also be false where the real crystal has a lower symmetry."}, "notes": ["The calculation keeps the crystal's symmetry, so it could miss a gap that needs orbitals or charges to order, or atoms to pair."], "structure": {"cell": {"a": 12.382, "b": 3.337, "c": 10.162, "beta": 114.88}, "sites": [["Pd", "2a", 0, 0, 0], ["Nb", "4i", 0.3241, 0, 0.7156], ["Se", "4i", 0.0015, 0, 0.2427], ["Se", "4i", 0.3402, 0, 0.4549], ["S", "4i", 0.2069, 0, 0.1236]], "relaxed_in": "r²SCAN+rVV10", "starting_structure": "a calculated one from the Open Quantum Materials Database"}, "values": {"band_gap_eV": 0.0}, "ground_state": {"method": "r²SCAN+rVV10", "program": "dft", "energy_above_hull_meV_per_atom": 4, "band_gap_eV": 0.0, "magnetic_order": "none"}, "notes_on_the_results": {"notes": ["The valence and conduction bands overlap, by at least 0.55 eV."]}, "run_times": {"this_property": ["HSE06 single point with band energies (9 atoms, 108 k-points, bands at 9 k-points): 31 s on 16 vCPUs (AMD EPYC).", "HSE06 single point (9 atoms, 108 k-points): 28 s on 16 vCPUs (AMD EPYC).", "Together these used 16 vCPU-minutes."]}}